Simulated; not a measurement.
{"material": "A free film of α (corundum, R-3c) Al2O3 with (10-10) faces, 12 layers of cations thick, at its crystal's own lattice, bare", "series": ["A free film of Al2O3, about 1.5 nm thick, at its crystal's own lattice, bare. What changes is the phase and its face.", "A free film of α (corundum, R-3c) Al2O3 with (10-10) faces, at its crystal's own lattice, bare. What changes is the thickness.", "A free film of α (corundum, R-3c) Al2O3 with (10-10) faces, 12 layers of cations thick, bare. What changes is the strain.", "A free film of α (corundum, R-3c) Al2O3 with (10-10) faces, 12 layers of cations thick, at its crystal's own lattice, with both faces ended alike. What changes is the ending."], "method": "Plane-wave PAW DFT in VASP 6.6.1, with static nuclei and a 600 eV cutoff, on a neutral periodic film of Al48O72 with 14 Å of vacuum and a dipole correction. It was cut from the crystal's r²SCAN+rVV10 structure (indexed on a cell of 4.750, 4.750 and 12.963 Å at 90.0°, 90.0° and 120.0°), with a face of 4.750 × 12.963 Å at 90.0°. Energies are on a 2×1 k-mesh that is shifted off Γ. There is no vibrational energy, substrate or electrode. The learned potential PET-MAD, with an electrostatic term of ours, relaxed 1101 arrangements of a face on 3 cuts of the crystal, with the inside held, and then 56 whole films. It also relaxed 11 starts made from the forms that like films take at another thickness or strain, in a smaller cell or in a like compound. With steps from PET-MAD, r²SCAN+rVV10 relaxed 6 structures, and this is the lowest that keeps the phase. The others ended +0.09, +0.16, +0.16, +0.23 and +0.26 eV from it. No larger cell was searched, and no other phase unless this film or a like one fell into it. Every atom was free, with no symmetry. The other functionals' values are single points on that structure and on its crystal's. By our own marks, a film keeps its phase if at most a twentieth of its middle layers' bonds break, as few are new, and as vectors they lie within 0.35 Å of the crystal's on average. A bond that moves by over 1.2 Å counts as broken.", "known_errors": ["r²SCAN+rVV10's bare surface energies, as means over Wulff shapes, against 17 measured on oxides, nearly all by calorimetry on powders: 28% off on average (our mark is 25%), and 7 are too large in size; the changes between them are 79% off (mark 50%), and 37 of 49 go the right way. This missed our marks. The measurements disagree too: monoclinic ZrO2 has 3.45 J/m² by its heat of solution (Radha et al., 2009), and 1.93 by that of adsorbing water (Drazin and Castro, 2015).", "r²SCAN+rVV10's shifts of the outer atoms, against 18 from diffraction on TiO2, Al2O3, MgO and ZnO: 64% off on average (our mark is 40%), and 12 are too large in size; 16 of 18 have the right sign. This missed our marks.", "The crystals' ionisation energies in HSE06, one-shot or self-consistent, against 9 from photoemission on oxides and GaN: 7% off on average (our mark is 10%), and 3 are too large in size; the changes between them are 71% off (mark 50%), and 24 of 27 go the right way. This missed our marks.", "A search with twice the effort, from another seed, found a lower form, by over 0.02 J/m², in 0 of 40 bare films that keep their phase. The largest gain was 0.00 J/m², or 0% of their mean surface energy.", "The records give the forms so found, but a film with no such start may have missed as much.", "In PBEsol, Quantum ESPRESSO's energies for each area differ from VASP's by 1.1% on average, in 82 of our bare films.", "On average over the 27 of our bare Al2O3 films that had both, one-shot HSE06 differs from self-consistent HSE06 by 0.2% in the energy for each area, +0.06 eV (+0.8%) in the ionisation energy and -0.01 eV (-0.2%) in the gap."], "thickness_at_the_crystal's_density_nm": 1.65, "r²SCAN+rVV10_phase": "Of the 144 bonds that its middle has as cut, it has broken 0, and it has made 0 new. As vectors they lie 0.03 Å from the crystal's. The coordination there is 5.8. So it keeps its phase.", "energies": {"about": "The film's energy over that of its crystal, for the area of its two faces, so it's their mean.", "surface_energy_J_per_m2": {"r²SCAN+rVV10": 2.659, "r²SCAN": 2.4, "PBEsol": 2.295, "LDA": 2.597, "spread_as_percent_of_the_main_value": 14}, "the_compound's_usual_phase": "α (corundum, R-3c)", "the_film's_energy_over_that_phase's_crystal_meV_per_cation": {"r²SCAN+rVV10": 425.8, "r²SCAN": 384.3, "PBEsol": 367.5, "LDA": 415.9}}, "r²SCAN+rVV10_stress": {"about": "The film's stress beyond its crystal's, as the mean of its two faces. It's positive where a face would shrink, and x is along the cell's first axis.", "surface_stress_N_per_m": {"xx": 2.94, "yy": 4.77, "xy": 0.0}}, "levels_eV": {"the_top's_vacuum_over_the_bottom's": {"r²SCAN+rVV10": 0.0, "r²SCAN": 0.0, "PBEsol": 0.0, "LDA": 0.0}}, "r²SCAN+rVV10_structure": {"about": "Coordinations are Hoppe's effective ones, with their weighted bond lengths. An anion's charge is Bader's, with its hydrogens'. A face's anions are those down to 1.2 Å under its outer layer of cations.", "space_group_within_0.05_A": "P2_1/c", "its_cut_leaves_two_like_faces": true, "the_crystal": {"coordination": 5.8, "bond_A": 1.899, "bader_charge_e": 2.52, "anions": ["6 O on 4 cations at 1.91 Å, -1.68 e"]}, "layers_of_cations_from_the_top": {"coordination": [3.8, 5.0, 5.5, 5.7, 5.8, 5.8, 5.8, 5.8, 5.7, 5.5, 5.0, 3.8], "bond_A": [1.806, 1.876, 1.889, 1.897, 1.901, 1.898, 1.898, 1.901, 1.897, 1.889, 1.876, 1.806], "bader_charge_e": [2.49, 2.51, 2.51, 2.52, 2.52, 2.52, 2.52, 2.52, 2.52, 2.51, 2.51, 2.49]}, "spacings_between_them_A": [1.373, 1.468, 1.325, 1.404, 1.355, 1.383, 1.355, 1.404, 1.324, 1.468, 1.373], "their_changes_from_the_crystal's_percent": [0.2, 7.1, -3.4, 2.4, -1.2, 0.9, -1.2, 2.4, -3.4, 7.1, 0.1], "each_face's_anions_and_any_foreign_ones_inside": {"top": ["2 O on 2 cations at 1.76 Å, -1.63 e", "4 O on 3 cations at 1.88 Å, -1.66 e"], "bottom": ["2 O on 2 cations at 1.76 Å, -1.63 e", "4 O on 3 cations at 1.88 Å, -1.66 e"]}, "cell_A": [[4.75, 0.0, 0.0], [0.0, 12.963, 0.0], [0.0, 0.0, 30.6]], "fractional_positions": {"O": "0.9013 0.4547 0.7720; 0.1011 0.9547 0.7720; 0.8031 0.7188 0.7550; 0.1989 0.2188 0.7550; 0.3436 0.5842 0.7405; 0.6584 0.0842 0.7405; 0.7695 0.2775 0.7095; 0.2324 0.7775 0.7095; 0.7983 0.5730 0.6999; 0.2037 0.0731 0.6999; 0.8247 0.9054 0.6993; 0.1773 0.4054 0.6993; 0.6746 0.0814 0.6583; 0.3273 0.5813 0.6582; 0.3276 0.2440 0.6559; 0.6743 0.7440 0.6559; 0.3149 0.9198 0.6553; 0.6870 0.4198 0.6553; 0.8571 0.9147 0.6156; 0.1447 0.4147 0.6156; 0.7983 0.2498 0.6130; 0.2035 0.7498 0.6130; 0.8424 0.5835 0.6069; 0.1595 0.0835 0.6069; 0.6573 0.7506 0.5716; 0.3444 0.2506 0.5716; 0.3054 0.5835 0.5673; 0.6964 0.0835 0.5673; 0.3517 0.9161 0.5634; 0.6501 0.4161 0.5634; 0.8461 0.5830 0.5257; 0.1555 0.0830 0.5257; 0.1934 0.4164 0.5221; 0.8083 0.9164 0.5221; 0.1540 0.7500 0.5190; 0.8477 0.2500 0.5190; 0.3476 0.9163 0.4810; 0.6540 0.4162 0.4810; 0.6933 0.7498 0.4779; 0.3083 0.2498 0.4779; 0.3460 0.5833 0.4743; 0.6555 0.0833 0.4743; 0.1499 0.7501 0.4366; 0.8517 0.2501 0.4365; 0.8052 0.5828 0.4327; 0.1963 0.0828 0.4327; 0.8443 0.9156 0.4284; 0.1573 0.4157 0.4284; 0.3423 0.5828 0.3931; 0.6592 0.0828 0.3931; 0.2980 0.9165 0.3870; 0.7034 0.4165 0.3870; 0.6445 0.7515 0.3844; 0.3570 0.2515 0.3844; 0.1868 0.7465 0.3447; 0.8147 0.2465 0.3447; 0.8273 0.9223 0.3441; 0.1741 0.4223 0.3441; 0.1743 0.0849 0.3418; 0.8272 0.5849 0.3417; 0.6770 0.7609 0.3007; 0.3245 0.2608 0.3007; 0.2981 0.5932 0.3001; 0.7033 0.0932 0.3001; 0.2691 0.8888 0.2905; 0.7322 0.3888 0.2905; 0.8433 0.5821 0.2595; 0.1579 0.0821 0.2595; 0.6984 0.9475 0.2450; 0.3028 0.4475 0.2450; 0.4007 0.7115 0.2280; 0.6001 0.2115 0.2280", "Al": "0.9764 0.5804 0.7518; 0.0256 0.0804 0.7518; 0.0079 0.3413 0.7460; 0.9941 0.8413 0.7460; 0.5297 0.6911 0.7104; 0.4723 0.1911 0.7104; 0.5244 0.9911 0.6976; 0.4775 0.4912 0.6976; 0.9824 0.3132 0.6587; 0.0195 0.8132 0.6586; 0.9887 0.5175 0.6534; 0.0132 0.0175 0.6534; 0.5024 0.1484 0.6134; 0.4995 0.6484 0.6134; 0.4911 0.3512 0.6121; 0.5108 0.8512 0.6121; 0.0029 0.6851 0.5675; 0.9988 0.1851 0.5675; 0.9976 0.4809 0.5663; 0.0041 0.9809 0.5663; 0.5008 0.8148 0.5227; 0.5009 0.3148 0.5227; 0.4988 0.5188 0.5225; 0.5028 0.0188 0.5225; 0.9987 0.6474 0.4775; 0.0029 0.1474 0.4775; 0.0008 0.8514 0.4773; 0.0008 0.3514 0.4773; 0.4974 0.6854 0.4338; 0.5042 0.1854 0.4338; 0.5029 0.4812 0.4325; 0.4987 0.9812 0.4325; 0.9907 0.8151 0.3878; 0.0107 0.3151 0.3878; 0.9994 0.5180 0.3866; 0.0021 0.0180 0.3866; 0.4886 0.6488 0.3466; 0.5129 0.1488 0.3466; 0.4821 0.8531 0.3414; 0.5193 0.3531 0.3413; 0.0242 0.1751 0.3024; 0.9773 0.6751 0.3024; 0.0295 0.4752 0.2896; 0.9718 0.9752 0.2896; 0.5075 0.8250 0.2540; 0.4938 0.3250 0.2540; 0.4762 0.5859 0.2482; 0.5251 0.0859 0.2482"}}, "run_times": ["a crystal's r²SCAN+rVV10 relaxation in VASP, with steps from PET-MAD (10 atoms): 409 s on 8 vCPUs (AMD EPYC).", "a search of the faces with the learned potential PET-MAD, 4 runs (120 atoms): 308 to 1,105 s each on 16 vCPUs (AMD EPYC, Intel Xeon).", "a film's r²SCAN+rVV10 relaxation in VASP, with steps from PET-MAD, 6 runs (120 atoms): 899 to 1,656 s each on 32 vCPUs (AMD EPYC).", "relaxations with the learned potential PET-MAD, 4 runs (120 atoms): 42 to 69 s each on 8 vCPUs (AMD EPYC).", "a film's single points in VASP, in r²SCAN+rVV10, r²SCAN, PBEsol and the LDA, with Bader's charges by critic2 (120 atoms): 1,621 s on 32 vCPUs (AMD EPYC).", "a crystal's single points in VASP, in r²SCAN+rVV10, r²SCAN, PBEsol and the LDA, with Bader's charges by critic2, 2 runs (10 atoms): 185 to 321 s each on 8 vCPUs (AMD EPYC).", "a crystal's one-shot HSE06 single point in VASP, after one in r²SCAN+rVV10 (10 atoms): 212 s on 8 vCPUs (AMD EPYC).", "a crystal's one-shot HSE06 single point in VASP, after one in r²SCAN+rVV10 (10 atoms): 375 s on 16 vCPUs (AMD EPYC)."]}